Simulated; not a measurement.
{"formula": "La2ScVO6", "space_group": "P2_1/c", "property": "phonon spectrum", "method": {"name": "harmonic phonons by finite displacements in r²SCAN+U", "program": "The DFT code for the forces and phonopy 4.13 for the interpolation, with our own scripts for the force constants and sums", "known_error": "In our tests of r²SCAN on magnetic insulators, mostly with a U, the highest optical frequency at Γ, without any longitudinal shift, was typically 1% from the measured one and at worst 35% (17 crystals), and the entropy, which lacks the spins' part, up to 22% too low (4)."}, "notes": ["The force constants are from frozen waves at 8 distinct wavevectors, on a superlattice that is at least 11 Å across.", "The LO–TO splitting is from Born charges and ε∞ found by perturbation theory with PBEsol+U, on the crystal as relaxed in PBEsol+U, with a U of 2.4 eV on V, so the longitudinal modes and the highest frequency are less sure than the rest.", "The sums over the modes are given whether or not the crystal survives to each temperature, and leave out anharmonicity, thermal expansion and the spins' part.", "An instability between the calculated wavevectors could be missed, as could a weak one to a uniform strain.", "The Debye temperature is that of a Debye spectrum with the same mean frequency, and can lie far from the usual one, which rests on the sound waves.", "The dispersion's lines are in the reciprocal axes of the conventional cell, and run from Γ up to the wave that doubles the primitive cell. A point with * is interpolated, which is least sure for the lowest branches, and can make a real mode imaginary. At ζ = 0 the longitudinal modes have their shift for that direction.", "Wavevectors q are in the reciprocal axes of the conventional cell.", "The remaining notes are on the crystal's structure and ground state.", "In our tests on oxides, the gap in r²SCAN with a U missed measured ones by 0.5 eV on average, and was about as often too wide as too narrow.", "r²SCAN+U can choose the wrong magnetic order, or give one to a crystal that really has none."], "structure": {"cell": {"a": 5.589, "b": 5.654, "c": 9.8, "beta": 124.58}, "sites": [["La", "4e", 0.2582, 0.0412, 0.7506], ["Sc", "2a", 0, 0, 0], ["V", "2d", 0.5, 0, 0.5], ["O", "4e", 0.1644, 0.0233, 0.2508], ["O", "4e", 0.2592, 0.7026, 0.0451], ["O", "4e", 0.3437, 0.2131, 0.0451]], "relaxed_in": "r²SCAN+U (U = 1 eV on V)", "starting_structure": "a calculated one from the Alexandria database"}, "values": {"has_imaginary_modes": false, "highest_frequency_cm-1": 689, "optical_frequencies_at_gamma_cm-1": [90, 95, 105, 115, 115, 124, 129, 143, 153, 156, 163, 164, 167, 173, 185, 189, 197, 231, 248, 254, 266, 276, 289, 291, 294, 305, 307, 315, 315, 320, 324, 329, 335, 341, 361, 361, 371, 377, 397, 403, 415, 421, 430, 465, 483, 486, 491, 493, 496, 496, 499, 508, 521, 523, 613, 676, 689], "frequencies_at_zone_boundary_cm-1": {"q = (0, 0, 1/2)": [68, 68, 70, 70, 109, 109, 111, 111, 125, 125, 132, 132, 162, 162, 167, 167, 184, 184, 217, 217, 228, 228, 269, 269, 278, 278, 301, 301, 306, 306, 311, 311, 322, 322, 334, 334, 350, 350, 360, 360, 407, 407, 409, 409, 468, 468, 470, 470, 480, 480, 494, 494, 496, 496, 516, 516, 633, 633, 685, 685], "q = (1/2, 1/2, 1/2)": [70, 70, 80, 80, 99, 99, 102, 102, 111, 111, 142, 142, 175, 175, 189, 189, 207, 207, 227, 227, 251, 251, 252, 252, 266, 266, 288, 288, 292, 292, 314, 314, 338, 338, 346, 346, 348, 348, 352, 352, 409, 409, 414, 414, 470, 470, 475, 475, 483, 483, 494, 494, 500, 500, 533, 533, 638, 638, 661, 661], "q = (1/2, 1/2, 0)": [78, 78, 81, 81, 96, 96, 99, 99, 118, 118, 133, 133, 196, 196, 203, 203, 207, 207, 213, 213, 224, 224, 245, 245, 284, 284, 291, 291, 294, 294, 308, 308, 339, 339, 345, 345, 366, 366, 375, 375, 385, 385, 395, 395, 463, 463, 483, 483, 488, 488, 497, 497, 509, 509, 515, 515, 652, 652, 658, 658], "q = (0, 1/2, 1/2)": [79, 79, 86, 86, 91, 91, 105, 105, 116, 116, 128, 128, 187, 187, 195, 195, 201, 201, 207, 207, 259, 259, 261, 261, 287, 287, 292, 292, 311, 311, 319, 319, 331, 331, 341, 341, 363, 363, 369, 369, 376, 376, 394, 394, 454, 454, 479, 479, 487, 487, 494, 494, 501, 501, 505, 505, 668, 668, 670, 670], "q = (1/2, 0, 0)": [80, 89, 90, 93, 96, 99, 102, 106, 112, 115, 116, 131, 163, 170, 181, 186, 206, 218, 220, 223, 236, 237, 249, 254, 274, 279, 284, 284, 297, 311, 321, 325, 325, 330, 332, 347, 348, 357, 366, 371, 375, 377, 392, 396, 459, 476, 479, 482, 485, 493, 498, 501, 504, 504, 511, 514, 667, 672, 672, 676], "q = (1/2, 0, 1/2)": [85, 85, 88, 88, 95, 95, 110, 110, 113, 113, 133, 133, 167, 167, 173, 173, 217, 217, 220, 220, 230, 230, 248, 248, 266, 266, 294, 294, 303, 303, 323, 323, 336, 336, 339, 339, 348, 348, 372, 372, 382, 382, 392, 392, 470, 470, 482, 482, 490, 490, 496, 496, 504, 504, 517, 517, 668, 668, 669, 669], "q = (0, 1/2, 0)": [85, 85, 88, 88, 98, 98, 110, 110, 113, 113, 122, 122, 178, 178, 193, 193, 202, 202, 211, 211, 233, 233, 279, 279, 282, 282, 293, 293, 299, 299, 324, 324, 338, 338, 342, 342, 356, 356, 377, 377, 382, 382, 389, 389, 468, 468, 473, 473, 490, 490, 494, 494, 499, 499, 507, 507, 665, 665, 666, 666]}, "dispersion_cm-1": {"(ζ, 0, 0)": {"ζ = 0": [0, 0, 0, 90, 95, 105, 115, 116, 124, 129, 143, 155, 156, 164, 167, 173, 184, 189, 197, 202, 231, 248, 257, 266, 276, 289, 291, 303, 305, 310, 315, 315, 320, 324, 329, 335, 356, 361, 367, 377, 397, 403, 415, 421, 429, 459, 465, 483, 486, 491, 493, 496, 496, 508, 513, 521, 613, 636, 676, 689], "ζ = 1/4*": [61, 63, 88, 92, 98, 98, 106, 115, 119, 125, 128, 136, 169, 171, 173, 174, 194, 203, 203, 211, 223, 234, 251, 255, 279, 286, 291, 298, 300, 313, 314, 326, 330, 334, 335, 345, 347, 359, 359, 363, 388, 389, 398, 409, 459, 469, 469, 481, 488, 493, 494, 498, 500, 508, 508, 515, 643, 645, 678, 687], "ζ = 1/2": [80, 89, 90, 93, 96, 99, 102, 106, 112, 115, 116, 131, 163, 170, 181, 186, 206, 218, 220, 223, 236, 237, 249, 254, 274, 279, 284, 284, 297, 311, 321, 325, 325, 330, 332, 347, 348, 357, 366, 371, 375, 377, 392, 396, 459, 476, 479, 482, 485, 493, 498, 501, 504, 504, 511, 514, 667, 672, 672, 676]}, "(0, ζ, 0)": {"ζ = 0": [0, 0, 0, 90, 95, 105, 115, 117, 124, 129, 143, 153, 156, 163, 167, 172, 185, 189, 197, 202, 235, 249, 254, 266, 276, 289, 294, 295, 307, 307, 315, 320, 321, 324, 335, 341, 360, 361, 371, 377, 397, 403, 407, 421, 430, 439, 465, 483, 486, 491, 493, 496, 499, 508, 521, 523, 613, 637, 676, 689], "ζ = 1/4*": [53, 54, 71, 92, 103, 107, 110, 114, 121, 126, 128, 133, 162, 177, 181, 181, 189, 199, 202, 224, 225, 232, 254, 275, 282, 287, 290, 294, 308, 314, 314, 325, 331, 337, 338, 345, 349, 356, 363, 369, 393, 398, 403, 413, 438, 457, 466, 483, 486, 487, 497, 497, 502, 505, 511, 516, 631, 647, 675, 685], "ζ = 1/2": [85, 85, 88, 88, 98, 98, 110, 110, 113, 113, 122, 122, 178, 178, 193, 193, 202, 202, 211, 211, 233, 233, 279, 279, 282, 282, 293, 293, 299, 299, 324, 324, 338, 338, 342, 342, 356, 356, 377, 377, 382, 382, 389, 389, 468, 468, 473, 473, 490, 490, 494, 494, 499, 499, 507, 507, 665, 665, 666, 666]}, "(0, 0, ζ)": {"ζ = 0": [0, 0, 0, 90, 95, 105, 115, 116, 124, 129, 143, 156, 163, 164, 167, 173, 177, 189, 197, 210, 231, 248, 254, 266, 276, 289, 291, 294, 305, 308, 315, 315, 320, 324, 329, 339, 359, 361, 361, 377, 397, 403, 415, 421, 430, 439, 465, 483, 486, 491, 493, 496, 496, 508, 521, 522, 613, 633, 676, 689], "ζ = 1/4*": [37, 38, 65, 89, 89, 102, 114, 118, 121, 127, 139, 148, 160, 164, 170, 171, 176, 188, 202, 217, 232, 240, 260, 267, 280, 284, 287, 303, 306, 307, 310, 316, 317, 324, 337, 340, 349, 357, 360, 369, 400, 405, 413, 415, 445, 452, 469, 478, 486, 490, 492, 494, 496, 507, 513, 520, 622, 634, 679, 688], "ζ = 1/2": [68, 68, 70, 70, 109, 109, 111, 111, 125, 125, 132, 132, 162, 162, 167, 167, 184, 184, 217, 217, 228, 228, 269, 269, 278, 278, 301, 301, 306, 306, 311, 311, 322, 322, 334, 334, 350, 350, 360, 360, 407, 407, 409, 409, 468, 468, 470, 470, 480, 480, 494, 494, 496, 496, 516, 516, 633, 633, 685, 685]}}, "density_of_states": {"bin_width_cm-1": 40, "percent_of_modes": [0, 3, 12, 5, 8, 9, 6, 10, 11, 8, 2, 5, 14, 0, 0, 1, 5, 1]}, "mean_frequency_cm-1": 317, "mean_frequency_by_element_cm-1": {"La": 127, "Sc": 307, "V": 303, "O": 385}, "debye_temperature_of_the_mean_frequency_K": 609, "widest_gap_cm-1": 80, "branch_groups": [{"branches": 44, "range_cm-1": [0, 421], "kinetic_energy_percent": {"O": 48, "La": 27, "Sc": 12, "V": 12}}, {"branches": 12, "range_cm-1": [428, 533], "kinetic_energy_percent": {"O": 92}}, {"branches": 4, "range_cm-1": [613, 689], "kinetic_energy_percent": {"O": 93}}], "zero_point_energy_meV_per_atom": 59.0, "vibrational_free_energy_meV_per_atom": {"50 K": 59, "100 K": 57, "200 K": 47, "298 K": 30, "600 K": -63, "1000 K": -242}, "vibrational_entropy_J_per_K_mol_atoms": {"50 K": 1.4, "100 K": 5.2, "200 K": 13.7, "298 K": 21.1, "600 K": 36.5, "1000 K": 48.8}, "isochoric_heat_capacity_J_per_K_mol_atoms": {"50 K": 3.1, "100 K": 8.5, "200 K": 16.4, "298 K": 20.1, "600 K": 23.5, "1000 K": 24.4}, "isochoric_specific_heat_at_298_K_J_per_g_K": 0.428, "mean_on_site_force_constant_N_per_m": {"La": 176, "Sc": 280, "V": 313, "O": 160}, "rms_displacement_along_one_axis_at_298_K_Å": {"La": 0.072, "Sc": 0.061, "V": 0.057, "O": 0.083}, "rms_displacement_along_one_axis_at_0_K_Å": {"La": 0.034, "Sc": 0.038, "V": 0.036, "O": 0.058}, "rms_displacement_by_axis_at_298_K_Å": {"La": {"a": 0.071, "b": 0.074, "c": 0.071}, "Sc": {"a": 0.06, "b": 0.061, "c": 0.061}, "V": {"a": 0.057, "b": 0.058, "c": 0.056}, "O": {"a": 0.08, "b": 0.084, "c": 0.082}}}, "ground_state": {"method": "r²SCAN+U", "program": "dft", "energy_above_hull_meV_per_atom": 5, "magnetic_order": "antiferromagnetic"}, "notes_on_the_results": {"notes": ["The optical frequencies at Γ are without the shift of the longitudinal modes, which takes none above the highest.", "The zone's boundary is listed only where a wave doubles the cell. The softest mode there has 76% of its kinetic energy on La and 12% on O. La moves furthest.", "The forces are those of its calculated antiferromagnetic order at 0 K."]}, "run_times": {"this_property": ["r²SCAN+U single point, 145 runs (spin-polarised): from 38 s (20 atoms, 128 k-points) to 4.5 min (40 atoms, 64 k-points) on 16 vCPUs, summing to 5.3 h.", "PBEsol+U single point, 4 runs (20 atoms, spin-polarised): from 12 s (24 k-points, light settings) to 30 s (36 k-points) on 4 vCPUs (AMD EPYC), summing to 76 s.", "PBEsol+U single point (20 atoms, 150 k-points, spin-polarised): 36 s on 16 vCPUs (AMD EPYC).", "PBEsol+U search for the lowest filling of the orbitals, 2 runs (20 atoms, 12 k-points, spin-polarised, light settings): 13 to 91 s each on 4 vCPUs (AMD EPYC).", "PBEsol+U relaxation (20 atoms, 36 k-points, spin-polarised, 6 steps): 19 s on 16 vCPUs (AMD EPYC).", "PBEsol+U single point with band energies, 2 runs (20 atoms, 150 k-points, spin-polarised): 31 s (bands at 82 k-points) and 45 s (bands at 143 k-points) on 16 vCPUs (AMD EPYC).", "PBEsol+U DFPT permittivity and Born charges with their ground state (20 atoms, 96 k-points, further k-points of its own for the field's response, spin-polarised): 6.8 min on 16 vCPUs (AMD EPYC).", "phonopy, phonon spectrum and thermal properties from given force constants (20 atoms): 5 s on 4 vCPUs (AMD EPYC).", "phonopy, phonon density of states from given force constants (20 atoms): 3 s on 4 vCPUs (AMD EPYC).", "phonopy, phonon dispersion from given force constants (20 atoms): 2 s on 4 vCPUs (AMD EPYC).", "Together these used 87 vCPU-hours."]}}